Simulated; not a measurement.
{"formula": "RbInP2O7", "space_group": "P2_1/c", "property": "electric field gradients and quadrupole couplings", "method": {"name": "r²SCAN", "program": "dft", "known_error": "In our tests on 74 crystals, 83 quadrupole couplings of various elements lay typically 10% from the measured ones, and within 25% four times in five, though small ones can be far off."}, "notes": ["The gradients are for atoms at rest. Vzz is the tensor's principal value of largest size. A coupling is the size of eQVzz/h, for the isotope's tabulated quadrupole moment Q (Stone, IAEA, INDC(NDS)-0833, 2021). A site's number counts its element's sites in the structure's order.", "Spin–orbit coupling is left out, which can move the gradients at and beside In. In our tests it moved some heavy elements' by next to nothing, and Bi's in Bi₂Se₃ by over half.", "The remaining notes are on the crystal's structure and ground state.", "The gap in r²SCAN is typically 20 to 30% too narrow, by our tests."], "values": {"sites": {"Rb": {"Vzz_1e21_V_per_m2": -3.46, "asymmetry": 0.15, "isotope": "87Rb", "quadrupole_coupling_size_MHz": 11.2, "highest_NQR_line_MHz": 5.6}, "In": {"Vzz_1e21_V_per_m2": -2.93, "asymmetry": 0.19, "Vzz_axis": "at 80° to its shortest bond (to O)", "isotope": "115In", "quadrupole_coupling_size_MHz": 54.6, "highest_NQR_line_MHz": 9.07}, "P1": {"Vzz_1e21_V_per_m2": 5.16, "asymmetry": 0.15}, "P2": {"Vzz_1e21_V_per_m2": 5.16, "asymmetry": 0.08}, "O1": {"Vzz_1e21_V_per_m2": 9.64, "asymmetry": 0.33, "isotope": "17O", "quadrupole_coupling_size_MHz": 5.97, "highest_NQR_line_MHz": 1.75}, "O2": {"Vzz_1e21_V_per_m2": 9.13, "asymmetry": 0.42, "isotope": "17O", "quadrupole_coupling_size_MHz": 5.65, "highest_NQR_line_MHz": 1.64}, "O3": {"Vzz_1e21_V_per_m2": 10.9, "asymmetry": 0.21, "isotope": "17O", "quadrupole_coupling_size_MHz": 6.72, "highest_NQR_line_MHz": 2.0}, "O4": {"Vzz_1e21_V_per_m2": 10.6, "asymmetry": 0.12, "isotope": "17O", "quadrupole_coupling_size_MHz": 6.57, "highest_NQR_line_MHz": 1.96}, "O5": {"Vzz_1e21_V_per_m2": 12.9, "asymmetry": 0.51, "isotope": "17O", "quadrupole_coupling_size_MHz": 7.98, "highest_NQR_line_MHz": 2.29}, "O6": {"Vzz_1e21_V_per_m2": 9.89, "asymmetry": 0.33, "isotope": "17O", "quadrupole_coupling_size_MHz": 6.12, "highest_NQR_line_MHz": 1.8}, "O7": {"Vzz_1e21_V_per_m2": 9.63, "asymmetry": 0.41, "isotope": "17O", "quadrupole_coupling_size_MHz": 5.96, "highest_NQR_line_MHz": 1.74}}}, "structure": {"cell": {"a": 7.553, "b": 10.481, "c": 8.536, "beta": 105.56}, "sites": [["Rb", "4e", 0.1844, 0.1818, 0.0536], ["In", "4e", 0.2362, 0.5992, 0.2573], ["P", "4e", 0.1302, 0.5988, 0.8257], ["P", "4e", 0.4375, 0.6364, 0.6889], ["O", "4e", 0.0067, 0.0016, 0.2215], ["O", "4e", 0.0755, 0.731, 0.7539], ["O", "4e", 0.1371, 0.5913, 0.0022], ["O", "4e", 0.3232, 0.604, 0.5194], ["O", "4e", 0.335, 0.5687, 0.8109], ["O", "4e", 0.3697, 0.0805, 0.7672], ["O", "4e", 0.4528, 0.7217, 0.2302]], "relaxed_in": "r²SCAN", "starting_structure": "a measured one from the Crystallography Open Database"}, "ground_state": {"method": "r²SCAN", "program": "dft", "energy_above_hull_meV_per_atom": 0, "magnetic_order": "none"}, "notes_on_the_results": {"notes": ["By Löwdin's projections, In's p orbital along the axis of Vzz holds 0.38 electrons, and the two across it 0.37 each on average. These counts move charge from anions to cations, so they compare only between sites with like neighbours, and to about 0.03 electron. In our tests an imbalance of under 0.2 electron followed the gradient poorly."]}, "run_times": {"this_property": ["r²SCAN single point with electric field gradients (44 atoms, 60 k-points): 19 s on 16 vCPUs (AMD EPYC).", "r²SCAN single point (44 atoms, 60 k-points): 30 s on 16 vCPUs (AMD EPYC).", "Together these used 13 vCPU-minutes."]}}